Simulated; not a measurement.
{"series": "infrared bands: on β-Si₃N₄(0001) with 6.0 OH and 6.0 NH per nm²: HfL₄ binds at O–H and loses L as HL", "what_changes": "the ligand L", "about": "These values are gathered from the members' own records, and the series may have further members that aren't given here. A pair of members is compared in the methods that have both. The methods disagree on it if two put it in opposite orders, each by more than any stated margin, and it's otherwise too close to tell if one is within that margin. Signs are counted likewise. A percentage is null where the mean size is within the margin. Agreement between methods doesn't show that they're right.", "quantities": [{"quantity": "the harmonic wavenumber of the highest heavy-atom stretch of O on A and M, after the step, in cm⁻¹", "methods_and_checks": ["Plane-wave PAW DFT on slabs in VASP 6.6.1, with each method's force constants at its own minimum, for the atoms around the named group alone. In the quantity's name, M stands for an added group's central atom, A for one of the face's own atoms other than C, N, O or a chalcogen, and Hal for a halogen. A mean is over r²SCAN+rVV10's modes of that motion, by our code's assignment, whatever their phase or intensity, so neither it nor a highest mode need be where a member's band peaks. The other methods' modes are matched to those. Anharmonicity, which these values lack, lowers a stretch of H by about 4%, or more if it's hydrogen-bonded. Against 27 measured bands of groups on oxides and nitrides, mostly as powders or films, r²SCAN+rVV10's wavenumbers (with anharmonicity for stretches of H, and otherwise harmonic) are a median 1.5% off, or 27 cm⁻¹, with 11 too high. 25 are within 6%, and the worst is 9% off. Of 24 differences of 20 cm⁻¹ or more between like bands, 19 have the right sign, and their median error is 60%. 2 more measured bands couldn't be matched with a calculated one. 1 hadn't finished, and couldn't turn the verdict. That missed our marks, which were a median of 2.5%, nine in ten within 6%, four signs in five, and differences to 50%."], "members": [{"member": "Cl", "note": "Here it's the highest heavy-atom stretch of O on Hf and Si.", "r²SCAN+rVV10": 1017.0, "rev-vdW-DF2": 979.0, "PBEsol": 988.0, "HSE06-D3(BJ)": 1029.0}, {"member": "NMe₂", "note": "Here it's the highest heavy-atom stretch of O on Hf and Si.", "r²SCAN+rVV10": 1008.0, "rev-vdW-DF2": 972.0, "PBEsol": 978.0}], "agreement": {"margin": 10.0, "all methods": {"on_each_member's_sign": {"agree": 2, "disagree": 0}, "on_each_pair's_order": {"agree": 0, "disagree": 0, "too_close_to_tell": 1}}, "rev-vdW-DF2 against r²SCAN+rVV10": {"on_each_member's_sign": {"agree": 2, "disagree": 0}, "on_each_pair's_order": {"agree": 0, "disagree": 0, "too_close_to_tell": 1}, "mean_difference": -37.0, "mean_absolute_difference_as_percent_of_the_mean_size": 3.7, "mean_absolute_difference_in_changes_between_members_as_percent_of_their_mean_size": null}, "PBEsol against r²SCAN+rVV10": {"on_each_member's_sign": {"agree": 2, "disagree": 0}, "on_each_pair's_order": {"agree": 0, "disagree": 0, "too_close_to_tell": 1}, "mean_difference": -29.5, "mean_absolute_difference_as_percent_of_the_mean_size": 2.9, "mean_absolute_difference_in_changes_between_members_as_percent_of_their_mean_size": null}}}]}